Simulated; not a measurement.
{"formula": "InNbO3", "space_group": "R-3", "property": "spin–orbit splittings at the band edges", "method": {"name": "r²SCAN with spin–orbit coupling", "program": "dft", "known_error": "In our tests on 11 semiconductors with no atom heavier than tellurium, r²SCAN's split-off energies were typically 5% under the measured ones (in Carrier and Wei, arXiv:cond-mat/0403409), while its gaps are usually too narrow, and its spin splittings have had only one test against measurement (Sakano et al., arXiv:1205.3005)."}, "notes": ["The bands, and so the gap, were made self-consistent with spin–orbit coupling, with no atom moved.", "The crystal has an inversion, which with time reversal keeps every level twofold, so no band's spins are split.", "Coordinates of k are in the reciprocal axes of the conventional cell.", "The remaining notes are on the crystal's structure and ground state.", "The gap of an oxide of Zn, Cd, In or tetravalent Sn in r²SCAN is often half the real one."], "caution": "The crystal's structure or ground state is in some doubt; see the notes after the results.", "values": {"r²SCAN_gap_without_the_coupling_eV": 1.09, "r²SCAN_gap_with_the_coupling_eV": 1.08, "valence_top_at": "Γ", "conduction_bottom_at": "near k = (0.52, −0.49, 0.02)", "valence_spin_splitting_meV": 0, "valence_spin_splitting_coefficient_α_eV_Å": 0, "conduction_spin_splitting_meV": 0, "conduction_spin_splitting_coefficient_α_eV_Å": 0}, "structure": {"cell": {"a": 5.294, "c": 21.86}, "sites": [["In", "6c", 0, 0, 0.1156], ["Nb", "6c", 0, 0, 0.3419], ["O", "18f", 0.003, 0.375, 0.95]], "relaxed_in": "r²SCAN", "starting_structure": "a calculated one from the Open Quantum Materials Database"}, "ground_state": {"method": "r²SCAN", "program": "dft", "energy_above_hull_meV_per_atom": 61, "magnetic_order": "none"}, "notes_on_the_results": {"notes": ["Without the coupling, neither edge is a threefold level that lies clear of the other bands, so no split-off energy is given.", "The remaining notes are on the crystal's structure and ground state.", "The crystal's relaxation moved far from the starting structure."]}, "run_times": {"this_property": ["r²SCAN+SOC single point with band energies (10 atoms, 81 k-points, with a search for the band edges over many further k-points): 8 s on 16 vCPUs (AMD EPYC)."]}}